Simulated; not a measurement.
{"formula": "Be3Mn4Si3O12Se", "space_group": "P-43n", "property": "electronic permittivity and Born charges", "method": {"name": "HSE06 perturbation theory, with the ions held, on the structure from r²SCAN+U (U = 1.7 eV on Mn), in its magnetic order and averaged over that order's domains", "program": "dft", "known_error": "In our tests of HSE06 on 15 magnetic insulators, beside four in which it gave no value or didn't finish, the electronic permittivity was typically 6% from the measured one, and no crystal's mean error was much over 10%, except in two compounds of Eu, whose values were 20 and 51% too high."}, "notes": ["The indices and the reflectance, at normal incidence, hold well below the gap and above the vibrations, and the polarisability is by Clausius and Mossotti's relation.", "Tensors have x along a and y in the plane of a and b, and a Born tensor is that of the atom at its site's listed position, with a row for each direction of the field.", "The structure's stability wasn't tested in HSE06.", "The remaining notes are on the crystal's structure and ground state.", "In our tests on oxides, the gap in r²SCAN with a U missed measured ones by 0.5 eV on average, and was about as often too wide as too narrow.", "r²SCAN+U can choose the wrong magnetic order, or give one to a crystal that really has none."], "values": {"electronic_permittivity": 3.05, "refractive_index": 1.75, "principal_refractive_indices": [1.745, 1.745, 1.745], "birefringence": 0.0, "reflectance_below_the_gap": 0.074, "electronic_polarisability_Å3_per_formula_unit": 28.2, "electronic_permittivity_tensor": [[3.05, 0, 0], [0, 3.05, 0], [0, 0, 3.05]], "born_charges_e": [{"site": "Be", "mean": 1.96, "tensor": [[1.98, 0, 0], [0, 1.95, -0.03], [0, 0.03, 1.95]]}, {"site": "Mn", "mean": 2.15, "tensor": [[2.15, 0.04, 0.12], [0.12, 2.15, 0.04], [0.04, 0.12, 2.15]]}, {"site": "Si", "mean": 3.15, "tensor": [[3.02, 0, 0], [0, 3.22, 0.28], [0, -0.28, 3.22]]}, {"site": "O", "mean": -1.88, "tensor": [[-2.1, 0.21, 0.06], [0.06, -1.82, -0.54], [0.1, -0.54, -1.71]]}, {"site": "Se", "mean": -1.41}]}, "structure": {"cell": {"a": 8.351}, "sites": [["Be", "6c", 0.25, 0.5, 0], ["Mn", "8e", 0.1774, 0.1774, 0.1774], ["Si", "6d", 0.25, 0, 0.5], ["O", "24i", 0.0793, 0.3578, 0.6425], ["Se", "2a", 0, 0, 0]], "relaxed_in": "r²SCAN+U (U = 1.7 eV on Mn)", "starting_structure": "a calculated one from the Materials Project"}, "ground_state": {"method": "r²SCAN+U", "program": "dft", "energy_above_hull_meV_per_atom": 0, "magnetic_order": "antiferromagnetic"}, "run_times": {"this_property": ["HSE06 single point (46 atoms, 4 k-points, spin-polarised): 31 s on 16 vCPUs (AMD EPYC).", "HSE06 DFPT permittivity and Born charges with their ground state (46 atoms, 4 k-points, further k-points of its own for the field's response, spin-polarised): 14 min on 32 vCPUs (Intel Xeon).", "Together these used 7.7 vCPU-hours."]}}